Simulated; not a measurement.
{"formula": "C24H12B2N4S4", "space_group": "P-1", "property": "relaxed structure and formation energy", "method": {"name": "r²SCAN+rVV10", "program": "dft", "known_error": "On molecular and organic crystals with hydrogen in our tests, none with a Hubbard U, it put 14 formation energies 0.1 eV per atom below their measured enthalpies, and made volumes 5% too small, on average. Its competing phases and elements may have used any of our builds. Put on one zero, their energies agreed within 0.13 meV per atom in nine of ten, but about one magnetic run in fifty ended in another state."}, "notes": ["The hull is built from a list of measured and predicted phases of these elements, in the same method. Most of those were relaxed by a learned potential and then loosely by DFT, which in a few left the potential's cell as it was.", "The formation energy leaves out zero-point energy, which matters with so much hydrogen.", "The cohesive energy is relative to free atoms, and not to free molecules.", "An organic compound can lie far above the hull and still keep, since its bonds change only over high barriers.", "The groups are judged by their atoms' distances, and leave out bonds to metals.", "A label such as C1 counts that element's sites, in the structure's order.", "Our list of phases has no other structure of this formula, so none was compared."], "caution": "Some of these results are doubtful; see the notes after them.", "values": {"formation_energy_eV_per_atom": 0.116, "energy_above_hull_meV_per_atom": 362, "cohesive_energy_eV_per_atom": 5.47, "band_gap_eV": 0.72, "gap_is_direct": false, "least_direct_gap_eV": 0.73, "density_g_per_cm3": 1.52, "volume_Å3_per_atom": 12.06, "magnetic_order": "none", "covalent_groups_of_non_metals_per_formula_unit": {"C12H4N4": 1, "C12H8B2S4": 1}, "dimensions_of_bonding": 0, "is_polar": false, "nearest_neighbours_Å": {"C–H": 1.08, "C–N": 1.16, "C–C": 1.35, "B–B": 1.67, "C–S": 1.75}, "neighbours": {"C1 and C9": "1 N at 1.16 Å and 1 C at 1.41 Å (N–C–C 179°)", "C2 and C3": "3 C at 1.39 to 1.43 Å", "C4, C5, C6, C7, C10 and C12": "1 H at 1.08 Å and 2 C at 1.35 to 1.43 Å (C–C–C 119 to 121°)", "C8 and C11": "2 C at 1.39 to 1.41 Å (120° apart) and 1 S at 1.75 Å", "H1, H2, H3, H4, H5 and H6": "1 C at 1.08 Å", "B": "1 B at 1.67 Å and 2 S at 1.79 Å", "N1 and N2": "1 C at 1.16 Å", "S1 and S2": "1 C at 1.75 Å and 1 B at 1.79 Å (C–S–B 97 to 98°)"}, "lowest_mixture_of_other_formulas": [{"formula": "C", "share_of_atoms": 0.5}, {"formula": "(NH4)2S5", "space_group": "P2_1/c", "share_of_atoms": 0.245, "formation_energy_eV_per_atom": -0.3, "structure_is_from": "the Materials Project"}, {"formula": "CH4", "space_group": "I-43m", "share_of_atoms": 0.109, "formation_energy_eV_per_atom": -0.258, "structure_is_from": "the Materials Project"}, {"formula": "BN", "space_group": "P6_3/mmc", "share_of_atoms": 0.087, "formation_energy_eV_per_atom": -1.409, "structure_is_from": "the Materials Project"}, {"formula": "(NH4)2S", "space_group": "Fm-3m", "share_of_atoms": 0.06, "formation_energy_eV_per_atom": -0.377, "structure_is_from": "OQMD"}], "energy_above_that_mixture_meV_per_atom": 362}, "measured": ["Measured at 173 K: a = 7.862 Å, b = 8.386 Å, c = 9.745 Å, α = 71.97°, β = 72.71° and γ = 88.28° (Marder et al., Journal of the Chemical Society, Dalton Transactions, 1999; COD 7702378). The relaxed volume is 4.7% smaller. In the measured cell, the relaxed fractional coordinates put every atom but H within 0.08 Å of its measured place, and every H within 0.22 Å. A measured place of H is often rough, above all where it was found with X-rays, which hardly see H and put it too near the atom that it is bonded to.", "Measured: volume 12.65 Å³/atom (173 K, diffraction).", "Measured: volume 12.53 Å³/atom (173 K, diffraction)."], "structure": {"cell": {"a": 7.808, "b": 8.354, "c": 9.508, "alpha": 70.18, "beta": 72.29, "gamma": 87.41}, "sites": [["C", "2i", 0.021, 0.3597, 0.1622], ["C", "2i", 0.0531, 0.5481, 0.609], ["C", "2i", 0.1052, 0.5937, 0.7185], ["C", "2i", 0.109, 0.9106, 0.2242], ["C", "2i", 0.1322, 0.4505, 0.3865], ["C", "2i", 0.1316, 0.8353, 0.1111], ["C", "2i", 0.1832, 0.4977, 0.4913], ["C", "2i", 0.2519, 0.9202, 0.2811], ["C", "2i", 0.2858, 0.5926, 0.7198], ["C", "2i", 0.2966, 0.7714, 0.0529], ["C", "2i", 0.4173, 0.8548, 0.2231], ["C", "2i", 0.4402, 0.7816, 0.1073], ["H", "2i", -0.0179, 0.962, 0.2683], ["H", "2i", 0.0205, 0.8269, 0.0673], ["H", "2i", 0.2321, 0.4122, 0.2987], ["H", "2i", 0.3235, 0.4964, 0.4868], ["H", "2i", 0.3142, 0.7139, 0.9633], ["H", "2i", 0.4315, 0.2663, 0.9387], ["B", "2i", 0.4619, 0.9739, 0.4372], ["N", "2i", 0.1237, 0.3228, 0.0629], ["N", "2i", 0.4335, 0.5941, 0.7214], ["S", "2i", 0.2391, 0.0131, 0.4229], ["S", "2i", 0.4133, 0.1301, 0.6956]], "relaxed_in": "r²SCAN+rVV10", "before_relaxation": {"source": "a measured one from the Crystallography Open Database", "space_group": "P-1", "cell": {"a": 7.862, "b": 8.386, "c": 9.745, "alpha": 71.97, "beta": 72.71, "gamma": 88.28}, "sites": [["C", "2i", 0.0243, 0.3653, 0.162], ["C", "2i", 0.052, 0.5454, 0.6103], ["C", "2i", 0.1025, 0.5885, 0.7184], ["C", "2i", 0.1157, 0.9084, 0.2241], ["C", "2i", 0.1322, 0.4529, 0.3886], ["C", "2i", 0.1407, 0.8371, 0.1102], ["C", "2i", 0.1813, 0.4964, 0.4936], ["C", "2i", 0.2564, 0.9185, 0.2815], ["C", "2i", 0.2844, 0.5901, 0.7196], ["C", "2i", 0.3036, 0.7766, 0.0526], ["C", "2i", 0.4199, 0.8568, 0.2239], ["C", "2i", 0.4446, 0.7862, 0.1079], ["H", "2i", 0.0041, 0.9502, 0.263], ["H", "2i", 0.0454, 0.8294, 0.0708], ["H", "2i", 0.2196, 0.4207, 0.3127], ["H", "2i", 0.3031, 0.4948, 0.4909], ["H", "2i", 0.3185, 0.728, 0.9741], ["H", "2i", 0.4437, 0.2546, 0.9324], ["B", "2i", 0.4612, 0.9738, 0.438], ["N", "2i", 0.1234, 0.3294, 0.066], ["N", "2i", 0.43, 0.5944, 0.7193], ["S", "2i", 0.2403, 0.0079, 0.4254], ["S", "2i", 0.4125, 0.1268, 0.6944]]}}, "notes_on_the_results": {"notes": ["DFT reaches this structure both by itself and after a learned potential has taken the relaxation's first steps. No distortion of lower symmetry was looked for, except any that an order of spins or orbitals brings, so the crystal may be unstable against one.", "The strongest bonds, judged by their lengths, form separate C₁₂H₈B₂S₄ and C₁₂H₄N₄ groups, and the shortest contact between those is H–N at 2.44 Å. Between atoms other than H it is C–N at 3.18 Å.", "The formation energy is relative to graphite, H₂ molecules, α-rhombohedral B, N₂ molecules and orthorhombic S₈.", "No moments survive from a start with parallel spins.", "The band gap is indirect, from the zone-boundary point k = (0, 0.5, 0.5) to a point near k = (0.28, 0.25, 0.51). The least direct gap lies at a point near k = (0.11, 0.36, 0.51). Here k is in the reciprocal axes of the conventional cell.", "In our tests on crystals of molecules, so narrow a gap in r²SCAN+rVV10 was typically 25 to 40% narrower than HSE06's, which may itself be too narrow."]}, "run_times": {"relaxation_and_ground_state": ["The learned potential PET-MAD, first guess at the structure, which DFT may not use (46 atoms): 50 s on 4 vCPUs (AMD EPYC).", "r²SCAN+rVV10 single point, 2 runs (46 atoms, 18 k-points, spin-polarised): 9 to 15 s each on 16 vCPUs (AMD EPYC).", "r²SCAN+rVV10 relaxation, 4 runs (46 atoms): from 14 s (36 k-points, 2 steps) to 35 s (36 k-points, 12 steps) on 16 vCPUs (AMD EPYC), summing to 92 s.", "r²SCAN+rVV10 single point with band energies, 3 runs (46 atoms, 45 k-points): from 14 s (bands at 30 k-points) to 28 s (bands at 180 k-points) on 16 vCPUs (AMD EPYC), summing to 62 s.", "Together these used 51 vCPU-minutes."]}}